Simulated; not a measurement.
{"formula": "CsSnI3", "space_group": "Pm-3m", "property": "electric field gradients and quadrupole couplings", "method": {"name": "r²SCAN+rVV10", "program": "dft", "known_error": "In our tests on 74 crystals, 83 quadrupole couplings of various elements lay typically 10% from the measured ones, and within 25% four times in five, though small ones can be far off."}, "notes": ["The gradients are for atoms at rest. Vzz is the tensor's principal value of largest size. A coupling is the size of eQVzz/h, for the isotope's tabulated quadrupole moment Q (Stone, IAEA, INDC(NDS)-0833, 2021).", "Spin–orbit coupling is left out, which can move the gradients at and beside Sn and I. In our tests it moved some heavy elements' by next to nothing, and Bi's in Bi₂Se₃ by over half.", "The remaining notes are on the crystal's structure and ground state.", "A real form can lie above another if it is made at high pressure or temperature. DFT can also misrank two forms, as r²SCAN puts rutile above anatase, and hcp Co above bcc.", "The ground state's two gaps alone don't show whether spin–orbit coupling has inverted the bands.", "With spin–orbit coupling a gap in r²SCAN+rVV10 is usually too narrow, unless the bands are inverted, so it needn't be nearer the real one than the gap without."], "caution": "The crystal's structure or ground state is in some doubt; see the notes after the results.", "structure": {"cell": {"a": 6.154}, "sites": [["Cs", "1a", 0, 0, 0], ["Sn", "1b", 0.5, 0.5, 0.5], ["I", "3c", 0, 0.5, 0.5]], "relaxed_in": "r²SCAN+rVV10", "starting_structure": "a measured one from the Crystallography Open Database"}, "values": {"sites": {"Cs": {"Vzz_1e21_V_per_m2": 0.0}, "Sn": {"Vzz_1e21_V_per_m2": 0.0}, "I": {"Vzz_1e21_V_per_m2": 38.9, "asymmetry": 0.0, "Vzz_axis": "along ⟨100⟩ (towards a neighbouring Sn)", "isotope": "127I", "quadrupole_coupling_size_MHz": 648, "highest_NQR_line_MHz": 194}}}, "ground_state": {"method": "r²SCAN+rVV10", "program": "dft", "energy_above_hull_meV_per_atom": 27, "magnetic_order": "none"}, "notes_on_the_results": {"notes": ["Among the atoms of I, Vzz lies along 3 different directions.", "By Löwdin's projections, I's p orbital along the axis of Vzz holds 1.55 electrons, and the two across it 1.88 each on average. These counts move charge from anions to cations, so they compare only between sites with like neighbours, and to about 0.03 electron. In our tests such counts followed large changes of a gradient, but not always those of about 10%.", "The remaining notes are on the crystal's structure and ground state.", "The crystal lies 27 meV per atom above another structure of this formula, a measured one (COD 4117956) in space group Pnma.", "In r²SCAN+rVV10, a gap as narrow as this crystal's is often half the real one, or less."]}, "run_times": {"this_property": ["r²SCAN+rVV10 single point with electric field gradients (5 atoms, 256 k-points): 8 s on 4 vCPUs (AMD EPYC).", "r²SCAN+rVV10 single point (5 atoms, 256 k-points): 10 s on 4 vCPUs (AMD EPYC).", "Together these used 72 vCPU-seconds."]}}